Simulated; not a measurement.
{"material": "amorphous Sb₂Te", "nominal_atomic_percent": {"Sb": 66.67, "Te": 33.33}, "how_its_cells_were_made": "A learned potential (a NEP) cooled 6 melts of about 99 atoms (starting temperature 1200 K) at 2.1 K/ps, under 0.3 GPa, and another, PET-MAD, annealed them. VASP, in r²SCAN+rVV10 without spin, then relaxed each glass's atoms and volume at 0 K. The melts were cooled under a load, which was chosen to bring six trial glasses near their measured densities. So fast a quench leaves more disorder than a real glass has, and the composition may really crystallise or unmix.", "no_result": "Its thermal conductivity was to be calculated by the theory of Allen and Feldman, in r²SCAN+rVV10 by our DFT code. Our mean needs 3 amorphous cells with a value, and it had 2.", "notes_on_the_results": {"remarks": ["2 of the 6 melts showed Bragg peaks at first, and ended amorphous only when cooled again, faster.", "4 of the 6 melts ended with crystallites or stacked layers, and are left out."]}, "run_times": ["melt and quench on a learned NEP in LAMMPS, and an anneal on PET-MAD-S 1.6, 6 runs (99 atoms): 1,074 to 1,292 s each on 4 vCPUs (AMD EPYC, Intel Xeon).", "r²SCAN+rVV10 relaxation, perturbation theory and Allen–Feldman sums in our DFT code, 2 runs (99 atoms): 2,837 to 3,100 s each on 16 vCPUs (AMD EPYC)."]}